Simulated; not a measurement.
{"formula": "CoCl2", "space_group": "R-3m", "property": "band gap", "method": {"name": "HSE06, without phonons or spin–orbit coupling", "program": "dft", "known_error": "In our tests on 44 magnetic insulators of 3d metals, HSE06 missed the measured gap, mostly an edge of absorption, by 0.7 eV on average, and was usually too wide."}, "notes": ["Whether the gap is direct is judged in the zone of the magnetic cell, which is twice as large as the crystal's primitive cell and folds its bands.", "Excitations within a partly filled d shell can absorb light far below this gap.", "The remaining notes are on the crystal's structure and ground state.", "r²SCAN+U+rVV10 can choose the wrong magnetic order, or give one to a crystal that really has none."], "structure": {"cell": {"a": 3.555, "c": 17.174}, "sites": [["Co", "3a", 0, 0, 0], ["Cl", "6c", 0, 0, 0.2559]], "relaxed_in": "r²SCAN+U+rVV10 (U = 2.3 eV on Co)", "starting_structure": "a measured one from the Crystallography Open Database"}, "values": {"band_gap_eV": 4.23, "gap_type": "indirect, but nearly direct", "least_direct_gap_eV": 4.25, "sizes_of_the_largest_moments_within_atomic_spheres_μB": {"Co": 2.68, "Cl": 0.11}}, "measured": ["Measured: optical gap 3.35 eV (single crystal, charge-transfer absorption edge).", "Measured: ordered moment 3.1 μB (rhombohedral, for Co, neutron diffraction)."], "ground_state": {"method": "r²SCAN+U+rVV10", "program": "dft", "energy_above_hull_meV_per_atom": 0, "band_gap_eV": 3.16, "magnetic_order": "antiferromagnetic"}, "run_times": {"this_property": ["HSE06 single point with band energies (6 atoms, 49 k-points, bands at 4 k-points, spin-polarised): 11 s on 16 vCPUs (AMD EPYC)."]}}